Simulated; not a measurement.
{"material": "amorphous Ti₈₂Ba₁₈ oxide", "nominal_atomic_percent": {"Ba": 6.38, "O": 64.54, "Ti": 29.08}, "how_its_cells_were_made": "The learned potential PET-MAD-S 1.6 cooled 6 melts of about 100 atoms (starting temperature 3000 to 3300 K) at 66 to 73 K/ps, with its pressure corrected to DFT's, to 45% of their starting temperature, and then to 300 K in a few ps. VASP, in r²SCAN+rVV10 without spin, then relaxed each glass's atoms and volume at 0 K. Springs kept the hot anions from pairing. So fast a quench leaves more disorder than a real glass has, and the composition may really crystallise or unmix.", "cell": "Number 2 of 6. One cell's values scatter about the glass's.", "atoms_in_the_cell": {"Ba": 7, "O": 65, "Ti": 29}, "structure": {"method": "A learned potential's quench, last relaxed in r²SCAN+rVV10 by our DFT code.", "cubic_cell_side_angstrom": 10.931, "positions_angstrom": {"Ba": [[8.21, 0.6, 1.87], [1.3, 1.39, 8.47], [10.43, 10.0, 4.6], [9.52, 5.67, 9.68], [10.42, 6.09, 5.47], [10.68, 3.68, 1.7], [5.06, 4.65, 9.84]], "O": [[1.1, 8.18, 3.69], [8.4, 5.45, 1.97], [8.48, 5.79, 7.33], [5.56, 5.68, 2.76], [2.25, 6.02, 4.54], [4.84, 8.46, 7.97], [6.74, 1.25, 10.32], [9.3, 2.27, 0.04], [9.7, 1.32, 3.97], [3.67, 5.69, 7.45], [5.79, 3.82, 7.25], [4.34, 6.98, 0.27], [4.61, 7.6, 4.91], [3.58, 0.17, 9.61], [6.76, 3.96, 0.55], [0.88, 6.04, 1.68], [2.93, 9.88, 4.16], [7.16, 7.32, 3.82], [8.48, 9.78, 10.88], [5.94, 0.35, 7.53], [7.16, 7.08, 9.26], [2.29, 5.59, 10.03], [3.6, 1.31, 3.26], [0.75, 6.44, 7.83], [3.27, 4.67, 1.52], [1.67, 4.04, 6.37], [1.49, 1.28, 5.38], [3.36, 10.36, 1.12], [8.98, 3.1, 6.4], [10.59, 3.73, 4.35], [7.44, 4.68, 4.93], [0.31, 9.81, 7.13], [3.37, 7.03, 2.62], [0.46, 3.89, 8.94], [9.71, 7.52, 0.71], [10.44, 8.53, 9.15], [3.19, 3.39, 8.28], [5.17, 8.92, 2.74], [4.06, 2.23, 5.65], [5.38, 3.12, 2.92], [7.0, 1.79, 5.01], [9.49, 0.57, 8.81], [2.47, 8.0, 6.32], [5.21, 0.01, 4.66], [5.59, 9.76, 10.11], [8.68, 10.91, 6.43], [2.41, 3.59, 3.57], [7.63, 10.08, 3.98], [9.11, 8.2, 6.67], [4.29, 2.28, 0.32], [1.72, 2.21, 1.2], [7.98, 3.54, 8.82], [10.62, 9.63, 1.76], [6.15, 6.54, 6.54], [7.76, 9.29, 8.47], [9.73, 7.52, 3.29], [5.65, 0.41, 1.79], [6.89, 7.8, 1.04], [8.19, 3.03, 2.82], [1.68, 8.16, 0.61], [6.61, 9.09, 6.12], [0.81, 10.53, 10.45], [4.58, 4.82, 4.97], [2.41, 8.74, 9.0], [3.31, 10.72, 6.96]], "Ti": [[4.17, 10.52, 2.67], [3.15, 0.41, 5.31], [4.25, 7.27, 6.78], [2.5, 6.31, 0.72], [5.12, 0.69, 0.04], [6.95, 0.07, 6.0], [1.06, 8.29, 7.94], [2.72, 7.87, 4.45], [4.62, 10.26, 8.28], [5.16, 7.28, 1.81], [7.54, 7.66, 7.39], [3.2, 2.71, 1.8], [1.75, 4.85, 8.33], [6.87, 4.18, 2.2], [5.29, 1.95, 4.27], [8.34, 1.89, 9.61], [6.16, 5.88, 4.78], [8.38, 7.16, 2.12], [2.33, 9.7, 10.6], [6.36, 8.93, 4.3], [8.85, 2.71, 4.55], [1.28, 3.08, 4.94], [0.3, 7.79, 2.1], [10.2, 9.3, 10.92], [7.05, 8.71, 10.17], [7.7, 4.16, 7.08], [3.45, 5.22, 3.46], [9.44, 9.93, 7.86], [4.09, 3.86, 6.75]]}}, "density": {"method": "The volume that VASP's r²SCAN+rVV10 gave after the learned potential's quench.", "known_error": "It was 4% from the measured density (root mean square) in 45 oxide glasses and dense films.", "g_per_cm3": 4.31}, "thermal_conductivity": {"method": "Calculated by the harmonic theory of Allen and Feldman, in r²SCAN+rVV10 without spin, by our plane-wave PAW DFT code. That relaxed the cell's atoms again at its volume, to 0.003 eV/Å, and found its force constants by perturbation theory, at 500 eV and Γ. They were interpolated to 4×4×4 wavevectors, with the long-ranged forces of the Born charges. A mode's diffusivity sums its couplings to the others by the heat flux, and we gave that sum's delta function a Gaussian's standard deviation of 1.1 meV, which is four spacings of the lower half of the modes. The modes have Bose–Einstein statistics, and the structure is frozen at every temperature. Anharmonicity, the long free paths of sound waves, any electrons' heat and a film's interfaces are left out.", "known_error": "It usually reads low, and it failed its check on films. For about 55 bulk oxide glasses at room temperature, it gave a median 0.8 of the measured value, and 0.65 to 1.1 for eight in ten. About a quarter of those were measured as diffusivities, which we multiplied by our own heat capacities. For 19 oxide and nitride films the median was 0.8 too, but that range was 0.5 to 1.6, and it predicted the changes between one laboratory's films no better than assuming none. In–Zn and In–Ga–Zn oxides read 0.45 to 0.75, and no oxide of Hf or Zr could be checked. Other temperatures are nearly unchecked, and the cold values can be much lower still, as Si₃N₄'s was at 100 K.", "at_300_k_w_per_m_k": 0.853, "along_x_y_and_z_at_300_k_w_per_m_k": [0.803, 0.854, 0.903], "by_temperature_w_per_m_k": {"100 K": 0.406, "150 K": 0.575, "200 K": 0.698, "250 K": 0.788, "300 K": 0.853, "400 K": 0.939, "500 K": 0.988, "600 K": 1.02}}, "dielectric_response": {"method": "Perturbation theory in r²SCAN+rVV10 by our DFT code, on a shifted 2×2×2 mesh, with the ions' part from the harmonic modes at Γ. One soft mode can dominate that part in a cell.", "known_error": "These weren't themselves checked against measurements. In 356 oxide cells both constants were a median 2% above those of a method in VASP, whose static constant erred by about 25% against measured oxides. That one was 1.6 to 1.8 times too high for five of nine films with much La or Zr, and only 0.4 to 0.6 of the four highest measured constants, those of Nb₂O₅, SrTa₂O₆, LaLuO₃ and a bismuth borate.", "electronic_dielectric_constant": 4.67, "static_dielectric_constant": 23.5, "mean_born_charges_e": {"Ba": 2.96, "O": -2.46, "Ti": 4.79}}, "run_times": ["r²SCAN+rVV10 relaxation, perturbation theory with a field and Allen–Feldman sums in our DFT code (101 atoms): 527 s on 16 vCPUs (AMD EPYC)."]}